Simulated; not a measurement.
{"material": "β-Al₀.₇₅Ga₁.₂₅O₃/β-Ga₂O₃ on β-Ga₂O₃(−201)", "family": "junctions of β-Ga₂O₃'s alloys", "design": {"substrate": "beta-Ga2O3", "face": "-201", "first": "beta-Al0.75Ga1.25O3", "second": "beta-Ga2O3"}, "junction": "β-Al₀.₇₅Ga₁.₂₅O₃/β-Ga₂O₃ on β-Ga₂O₃(−201)", "structure": "β-gallia", "substrate": "β-Ga₂O₃", "face": "(−201)", "method": {"program": "dft", "version": "0.2.0 for most permittivities and relaxations of superlattices", "settings": "PAW at 520 eV. Each layer is relaxed in r²SCAN as a strained bulk crystal. Its band edges are those of a dielectric-dependent hybrid, which is PBE0 with its share of exact exchange set once to the inverse of the layer's electronic permittivity in r²SCAN. r²SCAN adds the shifts from a finer k-mesh and from spin–orbit coupling. The potentials at the atoms of an r²SCAN superlattice line up the two layers, whose middles are held while the interfaces relax, and the barriers are the mean of its two interfaces'."}, "check_against_measurements": {"summary": "The barrier for electrons was compared with 10 measured junctions of β-(Al,Ga)₂O₃ on β-Ga₂O₃ (Bhuiyan et al., 2020, 2021 and 2023; Wakabayashi et al., 2018), each a valence offset from photoemission plus measured gaps, with up to 52% Al, which was rounded to eighths. Its mean error was 0.07 eV in a value and 0.12 eV in a change between two junctions, but nine of the ten come from one laboratory and are uncertain by 0.15 to 0.2 eV, and four are on (100), which isn't offered here since its calculated value depends by up to 0.2 eV on where the alloy's cell is cut. The barrier for holes, on which the type of alignment rests, failed its check, and the face's effect, alloys with In or more Al, other substrates and the gaps are unchecked.", "properties": {"barrier for electrons": {"bar": "met", "least_change_taken_as_resolved": "0.2 eV"}}, "failed": {"barrier for holes": "an error in a change of 0.133 eV, against a bar of 0.06 and 0.125 for predicting no change"}}, "warnings": "An alloy is one small ordered cell, the interfaces are undoped, and the atoms don't vibrate. Whether a layer could be grown, or would relax its strain, separate or take another structure, is untested.", "definitions": "The barrier for electrons is the second layer's conduction edge less the first's, and that for holes is the first's valence edge less the second's. Of the four methods, the last is the result, and the only one that the check against measurements speaks of. The substrate only sets the lattice in the plane. Strain is positive under tension, against a lattice that in an alloy is interpolated linearly between calculated ones.", "barriers_from_the_first_layer_into_the_second_eV": {"r²SCAN": {"electrons": -0.541, "holes": 0.085}, "HSE06": {"electrons": -0.503, "holes": 0.071}, "dielectric-dependent hybrid": {"electrons": -0.594, "holes": -0.087}, "that hybrid with spin–orbit coupling": {"electrons": -0.594, "holes": -0.087}}, "calculated_alignment": "between straddling and staggered, as one barrier is under 0.1 eV", "layers": [{"material": "β-Al₀.₇₅Ga₁.₂₅O₃", "is_an_ordered_model_of_an_alloy": true, "strains_along_the_cell_vectors_in_the_plane_percent": [1.42, 1.6], "principal_strains_in_the_plane_percent": [1.42, 1.6], "strain_along_the_growth_percent": -1.12, "mean_bonds_A": {"Al–O": 1.952, "Ga–O": 2.003, "Ga–O in tetrahedra": 1.851}, "electronic_permittivity_r2scan": 3.48, "share_of_exact_exchange": 0.288, "orbitals_of_the_edges_r2scan": {"valence": {"O 2p": 0.984, "Ga 3d": 0.01}, "conduction": {"O 2s": 0.306, "O 2p": 0.051, "Al 3s": 0.138, "Ga 4s": 0.497, "Ga 4p": 0.007}}, "gap_eV": {"r²SCAN": 3.48, "HSE06": 4.606, "dielectric-dependent hybrid": 5.731, "that hybrid with spin–orbit coupling": 5.731}, "structure_before_relaxing_A": {"symbols": ["O", "O", "O", "O", "O", "O", "O", "O", "O", "O", "O", "O", "Al", "Al", "Al", "Ga", "Ga", "Ga", "Ga", "Ga"], "cell": [[14.736743, 0.0, 0.0], [0.0, 3.039, 0.0], [3.354943, 0.0, 4.591424]], "positions": [[3.277479, 0.0, 0.996339], [10.645851, 1.5195, 0.996339], [13.043268, 0.0, 1.010113], [5.674897, 1.5195, 1.010113], [8.198485, 0.0, 1.216727], [15.566856, 1.5195, 1.216727], [9.893202, 0.0, 3.374697], [2.52483, 1.5195, 3.374697], [5.048419, 0.0, 3.581311], [12.41679, 1.5195, 3.581311], [14.814208, 0.0, 3.595085], [7.445836, 1.5195, 3.595085], [5.030622, 0.0, 0.027549], [12.398994, 1.5195, 0.027549], [13.061064, 0.0, 4.563876], [5.692693, 1.5195, 4.563876], [14.70209, 0.0, 1.767698], [7.333718, 1.5195, 1.767698], [3.389597, 0.0, 2.823726], [10.757969, 1.5195, 2.823726]]}, "structure_after_relaxing_A": {"symbols": ["O", "O", "O", "O", "O", "O", "O", "O", "O", "O", "O", "O", "Al", "Al", "Al", "Ga", "Ga", "Ga", "Ga", "Ga"], "cell": [[14.736743, 0.0, 0.0], [0.0, 3.039, 0.0], [3.445136, 0.0, 4.581232]], "positions": [[3.366894, 0.0, 0.989491], [10.685802, 1.5195, 0.977762], [13.026165, -0.0, 0.95332], [5.727219, 1.5195, 0.944212], [8.285823, -0.0, 1.168453], [15.57376, 1.5195, 1.206812], [9.942238, 0.0, 3.404323], [2.515341, 1.5195, 3.410379], [5.099283, 0.0, 3.573707], [12.503908, 1.5195, 3.625281], [14.843493, 0.0, 3.618085], [7.559053, 1.5195, 3.590447], [5.052019, 0.0, 0.01432], [12.354915, 1.5195, 0.018298], [13.170861, 0.0, 4.571819], [5.798531, 1.5195, 4.563366], [14.681985, -0.0, 1.752213], [7.394393, 1.5195, 1.723624], [3.406225, 0.0, 2.856964], [10.83089, 1.5195, 2.849446]]}}, {"material": "β-Ga₂O₃", "is_an_ordered_model_of_an_alloy": false, "strains_along_the_cell_vectors_in_the_plane_percent": [0.0, 0.0], "principal_strains_in_the_plane_percent": [0.0, 0.0], "strain_along_the_growth_percent": -0.01, "mean_bonds_A": {"Ga–O": 1.998, "Ga–O in tetrahedra": 1.844}, "electronic_permittivity_r2scan": 3.77, "share_of_exact_exchange": 0.265, "orbitals_of_the_edges_r2scan": {"valence": {"O 2p": 0.986, "Ga 4p": 0.005, "Ga 3d": 0.007}, "conduction": {"O 2s": 0.318, "O 2p": 0.009, "Ga 4s": 0.66, "Ga 4p": 0.012}}, "gap_eV": {"r²SCAN": 3.023, "HSE06": 4.173, "dielectric-dependent hybrid": 5.05, "that hybrid with spin–orbit coupling": 5.05}, "structure_before_relaxing_A": {"symbols": ["O", "O", "O", "O", "O", "O", "O", "O", "O", "O", "O", "O", "Ga", "Ga", "Ga", "Ga", "Ga", "Ga", "Ga", "Ga"], "cell": [[14.736743, 0.0, 0.0], [0.0, 3.039, 0.0], [3.426622, 0.0, 4.690708]], "positions": [[3.293034, 0.0, 1.017884], [10.661405, 1.5195, 1.017884], [13.059038, 0.0, 1.031956], [5.690666, 1.5195, 1.031956], [8.21748, 0.0, 1.243038], [15.585851, 1.5195, 1.243038], [9.945886, 0.0, 3.44767], [2.577514, 1.5195, 3.44767], [5.104328, 0.0, 3.658752], [12.4727, 1.5195, 3.658752], [14.870332, 0.0, 3.672824], [7.50196, 1.5195, 3.672824], [5.031053, 0.0, 0.028144], [12.399424, 1.5195, 0.028144], [13.132313, 0.0, 4.662564], [5.763942, 1.5195, 4.662564], [14.729686, 0.0, 1.805923], [7.361314, 1.5195, 1.805923], [3.43368, 0.0, 2.884785], [10.802051, 1.5195, 2.884785]]}, "structure_after_relaxing_A": {"symbols": ["O", "O", "O", "O", "O", "O", "O", "O", "O", "O", "O", "O", "Ga", "Ga", "Ga", "Ga", "Ga", "Ga", "Ga", "Ga"], "cell": [[14.736743, 0.0, 0.0], [0.0, 3.039, 0.0], [3.426225, 0.0, 4.690446]], "positions": [[3.297421, 0.0, 1.017088], [10.665793, 1.5195, 1.017088], [13.067988, 0.0, 1.028597], [5.699616, 1.5195, 1.028597], [8.21696, 0.0, 1.236685], [15.585331, 1.5195, 1.236685], [9.946008, 0.0, 3.453761], [2.577637, 1.5195, 3.453761], [5.09498, 0.0, 3.661849], [12.463352, 1.5195, 3.661849], [14.865547, 0.0, 3.673358], [7.497175, 1.5195, 3.673358], [5.039426, 0.0, 0.014017], [12.407798, 1.5195, 0.014017], [13.123541, 0.0, 4.676429], [5.75517, 1.5195, 4.676429], [14.726074, 0.0, 1.811683], [7.357702, 1.5195, 1.811683], [3.436894, 0.0, 2.878763], [10.805266, 1.5195, 2.878763]]}}], "superlattice": {"thicknesses_A": {"β-Al₀.₇₅Ga₁.₂₅O₃": 13.7, "β-Ga₂O₃": 14.1}, "atoms_held": [1, 4, 7, 10, 13, 16, 19, 22, 25, 28, 31, 34, 37, 40, 43, 46, 49, 52, 55, 58, 61, 64, 67, 70, 73, 76, 79, 82, 85, 88, 91, 94, 97, 100, 103, 106, 109, 112, 115, 118], "structure_before_relaxing_A": {"symbols": ["O", "O", "O", "O", "O", "O", "O", "O", "O", "O", "O", "O", "O", "O", "O", "O", "O", "O", "O", "O", "O", "O", "O", "O", "O", "O", "O", "O", "O", "O", "O", "O", "O", "O", "O", "O", "Al", "Al", "Al", "Al", "Al", "Al", "Al", "Al", "Al", "Ga", "Ga", "Ga", "Ga", "Ga", "Ga", "Ga", "Ga", "Ga", "Ga", "Ga", "Ga", "Ga", "Ga", "Ga", "O", "O", "O", "O", "O", "O", "O", "O", "O", "O", "O", "O", "O", "O", "O", "O", "O", "O", "O", "O", "O", "O", "O", "O", "O", "O", "O", "O", "O", "O", "O", "O", "O", "O", "O", "O", "Ga", "Ga", "Ga", "Ga", "Ga", "Ga", "Ga", "Ga", "Ga", "Ga", "Ga", "Ga", "Ga", "Ga", "Ga", "Ga", "Ga", "Ga", "Ga", "Ga", "Ga", "Ga", "Ga", "Ga"], "cell": [[14.736743, 0.0, 0.0], [0.0, 3.039, 0.0], [5.87734, 0.0, 27.815034]], "positions": [[3.366894, 0.0, 0.989491], [6.81203, 0.0, 5.570723], [10.257166, 0.0, 10.151955], [10.685802, 1.5195, 0.977762], [14.130938, 1.5195, 5.558994], [2.839331, 1.5195, 10.140226], [13.026165, 0.0, 0.95332], [1.734558, 0.0, 5.534552], [5.179694, 0.0, 10.115784], [5.727219, 1.5195, 0.944212], [9.172355, 1.5195, 5.525444], [12.617491, 1.5195, 10.106676], [8.285823, 0.0, 1.168453], [11.730959, 0.0, 5.749685], [15.176095, 0.0, 10.330917], [0.837017, 1.5195, 1.206812], [4.282153, 1.5195, 5.788044], [7.727289, 1.5195, 10.369276], [9.942238, 0.0, 3.404323], [13.387374, 0.0, 7.985555], [16.83251, 0.0, 12.566787], [2.515341, 1.5195, 3.410379], [5.960477, 1.5195, 7.991611], [9.405613, 1.5195, 12.572843], [5.099283, 0.0, 3.573707], [8.544419, 0.0, 8.154939], [11.989555, 0.0, 12.736171], [12.503908, 1.5195, 3.625281], [15.949044, 1.5195, 8.206513], [4.657437, 1.5195, 12.787745], [14.843493, 0.0, 3.618085], [3.551886, 0.0, 8.199317], [6.997022, 0.0, 12.780549], [7.559053, 1.5195, 3.590447], [11.004189, 1.5195, 8.171679], [14.449325, 1.5195, 12.752911], [5.052019, 0.0, 0.01432], [8.497155, 0.0, 4.595552], [11.942291, 0.0, 9.176784], [12.354915, 1.5195, 0.018298], [1.063308, 1.5195, 4.59953], [4.508444, 1.5195, 9.180762], [13.170861, 0.0, 4.571819], [16.615997, 0.0, 9.153051], [5.32439, 0.0, 13.734283], [5.798531, 1.5195, 4.563366], [9.243667, 1.5195, 9.144598], [12.688803, 1.5195, 13.72583], [14.681985, 0.0, 1.752213], [3.390378, 0.0, 6.333445], [6.835514, 0.0, 10.914677], [7.394393, 1.5195, 1.723624], [10.839529, 1.5195, 6.304856], [14.284665, 1.5195, 10.886088], [3.406225, 0.0, 2.856964], [6.851361, 0.0, 7.438196], [10.296497, 0.0, 12.019428], [10.83089, 1.5195, 2.849446], [14.276026, 1.5195, 7.430678], [2.984419, 1.5195, 12.01191], [13.632829, 0.0, 14.760784], [17.059054, 0.0, 19.45123], [5.748536, 0.0, 24.141676], [6.264458, 1.5195, 14.760784], [9.690683, 1.5195, 19.45123], [13.116908, 1.5195, 24.141676], [8.666653, 0.0, 14.772293], [12.092878, 0.0, 19.462739], [15.519103, 0.0, 24.153185], [16.035024, 1.5195, 14.772293], [4.724506, 1.5195, 19.462739], [8.150731, 1.5195, 24.153185], [3.815625, 0.0, 14.980381], [7.24185, 0.0, 19.670827], [10.668075, 0.0, 24.361273], [11.183996, 1.5195, 14.980381], [14.610221, 1.5195, 19.670827], [18.036446, 1.5195, 24.361273], [5.544673, 0.0, 17.197457], [8.970898, 0.0, 21.887903], [12.397123, 0.0, 26.578349], [12.913045, 1.5195, 17.197457], [16.33927, 1.5195, 21.887903], [19.765495, 1.5195, 26.578349], [15.430388, 0.0, 17.405545], [18.856613, 0.0, 22.095991], [7.546095, 0.0, 26.786437], [8.062017, 1.5195, 17.405545], [11.488242, 1.5195, 22.095991], [14.914467, 1.5195, 26.786437], [10.464212, 0.0, 17.417054], [13.890437, 0.0, 22.1075], [17.316662, 0.0, 26.797946], [17.832583, 1.5195, 17.417054], [6.522065, 1.5195, 22.1075], [9.94829, 1.5195, 26.797946], [15.374834, 0.0, 13.757713], [4.064316, 0.0, 18.448159], [7.490541, 0.0, 23.138605], [8.006463, 1.5195, 13.757713], [11.432688, 1.5195, 18.448159], [14.858913, 1.5195, 23.138605], [8.722206, 0.0, 18.420125], [12.148431, 0.0, 23.110571], [15.574656, 0.0, 27.801017], [16.090578, 1.5195, 18.420125], [19.516803, 1.5195, 23.110571], [8.206285, 1.5195, 27.801017], [10.324739, 0.0, 15.555379], [13.750964, 0.0, 20.245825], [17.177189, 0.0, 24.936271], [17.69311, 1.5195, 15.555379], [6.382592, 1.5195, 20.245825], [9.808817, 1.5195, 24.936271], [13.772302, 0.0, 16.622459], [17.198527, 0.0, 21.312905], [5.888009, 0.0, 26.003351], [6.403931, 1.5195, 16.622459], [9.830156, 1.5195, 21.312905], [13.256381, 1.5195, 26.003351]]}, "structure_after_relaxing_A": {"symbols": ["O", "O", "O", "O", "O", "O", "O", "O", "O", "O", "O", "O", "O", "O", "O", "O", "O", "O", "O", "O", "O", "O", "O", "O", "O", "O", "O", "O", "O", "O", "O", "O", "O", "O", "O", "O", "Al", "Al", "Al", "Al", "Al", "Al", "Al", "Al", "Al", "Ga", "Ga", "Ga", "Ga", "Ga", "Ga", "Ga", "Ga", "Ga", "Ga", "Ga", "Ga", "Ga", "Ga", "Ga", "O", "O", "O", "O", "O", "O", "O", "O", "O", "O", "O", "O", "O", "O", "O", "O", "O", "O", "O", "O", "O", "O", "O", "O", "O", "O", "O", "O", "O", "O", "O", "O", "O", "O", "O", "O", "Ga", "Ga", "Ga", "Ga", "Ga", "Ga", "Ga", "Ga", "Ga", "Ga", "Ga", "Ga", "Ga", "Ga", "Ga", "Ga", "Ga", "Ga", "Ga", "Ga", "Ga", "Ga", "Ga", "Ga"], "cell": [[14.736743, 0.0, 0.0], [0.0, 3.039, 0.0], [5.87734, 0.0, 27.815034]], "positions": [[3.356095, -0.0, 0.97045], [6.81203, 0.0, 5.570723], [10.260871, 0.0, 10.140856], [10.73792, 1.5195, 0.967153], [14.130938, 1.5195, 5.558994], [2.841941, 1.5195, 10.13019], [13.06032, 0.0, 0.924691], [1.734558, 0.0, 5.534552], [5.175979, -0.0, 10.118321], [5.701043, 1.5195, 0.92436], [9.172355, 1.5195, 5.525444], [12.612575, 1.5195, 10.104788], [8.231364, -0.0, 1.182458], [11.730959, 0.0, 5.749685], [15.176219, 0.0, 10.33432], [0.85437, 1.5195, 1.199486], [4.282153, 1.5195, 5.788044], [7.727476, 1.5195, 10.376648], [9.939103, -0.0, 3.392897], [13.387374, 0.0, 7.985555], [16.87597, 0.0, 12.545755], [2.518767, 1.5195, 3.408265], [5.960477, 1.5195, 7.991611], [9.454377, 1.5195, 12.55143], [5.097985, -0.0, 3.565371], [8.544419, 0.0, 8.154939], [12.000502, 0.0, 12.753962], [12.50339, 1.5195, 3.624463], [15.949044, 1.5195, 8.206513], [4.651596, 1.5195, 12.816742], [14.845356, 0.0, 3.613888], [3.551886, 0.0, 8.199317], [6.955215, -0.0, 12.786285], [7.551478, 1.5195, 3.596338], [11.004189, 1.5195, 8.171679], [14.412654, 1.5195, 12.748933], [5.035146, -0.0, -0.008103], [8.497155, 0.0, 4.595552], [11.940575, -0.0, 9.16973], [12.399999, 1.5195, -0.016327], [1.063308, 1.5195, 4.59953], [4.507956, 1.5195, 9.17542], [13.170633, -0.0, 4.567682], [16.615997, 0.0, 9.153051], [5.29721, -0.0, 13.769001], [5.794775, 1.5195, 4.563073], [9.243667, 1.5195, 9.144598], [12.674297, 1.5195, 13.758349], [14.7004, 0.0, 1.743463], [3.390378, 0.0, 6.333445], [6.831881, -0.0, 10.920066], [7.350869, 1.5195, 1.733442], [10.839529, 1.5195, 6.304856], [14.278947, 1.5195, 10.88388], [3.404022, -0.0, 2.839302], [6.851361, 0.0, 7.438196], [10.332933, 0.0, 12.003839], [10.833729, 1.5195, 2.840325], [14.276026, 1.5195, 7.430678], [3.012213, 1.5195, 11.995077], [13.642992, 0.0, 14.780236], [17.059054, 0.0, 19.45123], [5.744598, -0.0, 24.152557], [6.215159, 1.5195, 14.771009], [9.690683, 1.5195, 19.45123], [13.112744, 1.5195, 24.153168], [8.637759, -0.0, 14.7972], [12.092878, 0.0, 19.462739], [15.523382, 0.0, 24.150864], [16.061631, 1.5195, 14.788481], [4.724506, 1.5195, 19.462739], [8.155292, 1.5195, 24.153906], [3.867709, 0.0, 14.96646], [7.24185, 0.0, 19.670827], [10.666905, -0.0, 24.357212], [11.169773, 1.5195, 14.989466], [14.610221, 1.5195, 19.670827], [18.036525, 1.5195, 24.35578], [5.549132, 0.0, 17.209251], [8.970898, 0.0, 21.887903], [12.349395, -0.0, 26.599382], [12.910496, 1.5195, 17.200752], [16.33927, 1.5195, 21.887903], [19.71789, 1.5195, 26.599963], [15.433047, 0.0, 17.413528], [18.856613, 0.0, 22.095991], [7.534922, -0.0, 26.769292], [8.063424, 1.5195, 17.405621], [11.488242, 1.5195, 22.095991], [14.911893, 1.5195, 26.763395], [10.462732, -0.0, 17.421545], [13.890437, 0.0, 22.1075], [17.355214, 0.0, 26.794061], [17.840596, 1.5195, 17.409983], [6.522065, 1.5195, 22.1075], [9.981813, 1.5195, 26.801305], [15.388313, 0.0, 13.779263], [4.064316, 0.0, 18.448159], [7.491526, 0.0, 23.145202], [7.963876, 1.5195, 13.791097], [11.432688, 1.5195, 18.448159], [14.85843, 1.5195, 23.14432], [8.721819, -0.0, 18.424143], [12.148431, 0.0, 23.110571], [15.598346, 0.0, 27.768024], [16.095248, 1.5195, 18.421134], [19.516803, 1.5195, 23.110571], [8.220584, 1.5195, 27.768995], [10.308371, -0.0, 15.564245], [13.750964, 0.0, 20.245825], [17.180989, 0.0, 24.932766], [17.734401, 1.5195, 15.544757], [6.382592, 1.5195, 20.245825], [9.813774, 1.5195, 24.937751], [13.775181, 0.0, 16.640678], [17.198527, 0.0, 21.312905], [5.852018, -0.0, 26.01918], [6.402034, 1.5195, 16.629904], [9.830156, 1.5195, 21.312905], [13.22455, 1.5195, 26.02171]]}}, "run_times": ["r²SCAN relaxation of a strained layer in the DFT code, 2 runs (20 atoms): 19 to 46 s each on 16 vCPUs (AMD EPYC, Intel Xeon).", "r²SCAN bands and permittivity of a strained layer in the DFT code, 2 runs (20 atoms): 166 to 196 s each on 16 vCPUs (AMD EPYC).", "r²SCAN, HSE06, dielectric-dependent hybrid and spin–orbit levels of a strained layer in the DFT code, 2 runs (20 atoms): 38 to 56 s each on 16 vCPUs (AMD EPYC, Intel Xeon).", "r²SCAN relaxation of the superlattice (120 atoms): 179 s on 16 vCPUs (AMD EPYC)."]}